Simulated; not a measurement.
{"formula": "YPd2ZnGa2", "space_group": "P-3m1", "property": "relaxed structure and formation energy", "method": {"name": "r²SCAN", "program": "dft", "known_error": "On alloys and other crystals with few anions or none in our tests, it missed measured formation enthalpies by 0.05 eV per atom and volumes by 1.5% on average. Its competing phases and elements may have used any of our builds. Put on one zero, their energies agreed within 0.13 meV per atom in nine of ten, but about one magnetic run in fifty ended in another state."}, "notes": ["A learned potential took the relaxation's first steps, and DFT finished it. No distortion of lower symmetry was looked for, except any that an order of spins or orbitals brings, so the crystal may be unstable against one.", "The hull is built from a list of measured and predicted phases of these elements, in the same method. Most of those were relaxed by a learned potential and then loosely by DFT, which in a few left the potential's cell as it was.", "In our tests the cohesive energies of 22 transition metals missed by 0.4 eV per atom on average, and a compound carries its elements' errors in proportion.", "The states at the Fermi level are averaged over about 0.1 eV.", "Our list of phases has no other structure of this formula, so none was compared."], "values": {"formation_energy_eV_per_atom": -0.713, "energy_above_hull_meV_per_atom": 57, "cohesive_energy_eV_per_atom": 3.96, "band_gap_eV": 0.0, "states_at_fermi_level_per_eV_per_atom": 0.39, "unenhanced_sommerfeld_coefficient_mJ_per_K2_per_mol_of_atoms": 0.91, "density_g_per_cm3": 7.97, "volume_Å3_per_atom": 17.58, "magnetic_order": "none", "dimensions_of_bonding": 3, "is_polar": false, "nearest_neighbours_Å": {"Pd–Ga": 2.52, "Pd–Zn": 2.67, "Y–Ga": 3.03}, "neighbours": {"Y": "6 Ga at 3.03 Å, 2 Zn at 3.35 Å and 6 Pd at 3.37 Å", "Pd": "4 Ga (3 at 2.52 and 1 at 2.62 Å), 3 Zn at 2.67 Å, 3 Pd at 3.22 Å and 3 Y at 3.37 Å", "Zn": "6 Pd at 2.67 Å, 6 Ga at 2.92 Å and 2 Y at 3.35 Å", "Ga": "4 Pd (3 at 2.52 and 1 at 2.62 Å), 3 Zn at 2.92 Å and 3 Y at 3.03 Å"}, "shortest_distances_of_other_pairs_Å": {"Ga–Ga": 4.0}, "lowest_mixture_of_other_formulas": [{"formula": "YPdGa2", "space_group": "Cmcm", "share_of_atoms": 0.667, "formation_energy_eV_per_atom": -0.857, "structure_is_from": "the Materials Project"}, {"formula": "PdZn", "space_group": "P4/mmm", "share_of_atoms": 0.333, "formation_energy_eV_per_atom": -0.596, "structure_is_from": "the Materials Project"}], "energy_above_that_mixture_meV_per_atom": 57}, "structure": {"cell": {"a": 4.264, "c": 6.698}, "sites": [["Y", "1a", 0, 0, 0], ["Pd", "2d", "1/3", "2/3", 0.3446], ["Zn", "1b", 0, 0, 0.5], ["Ga", "2d", "1/3", "2/3", 0.7352]], "relaxed_in": "r²SCAN", "before_relaxation": {"source": "a calculated one from the Alexandria database", "space_group": "P-3m1", "cell": {"a": 4.337, "c": 6.595}, "sites": [["Y", "1a", 0, 0, 0], ["Pd", "2d", "1/3", "2/3", 0.3363], ["Zn", "1b", 0, 0, 0.5], ["Ga", "2d", "1/3", "2/3", 0.7379]]}}, "notes_on_the_results": {"notes": ["The formation energy is relative to hcp Y (ferromagnetic in r²SCAN, unlike the real metal; the moments lower that metal by about 40 meV per Y atom), fcc Pd (ferromagnetic in r²SCAN, unlike the real metal; the moments lower that metal by about 10 meV per Pd atom), hcp Zn and α-Ga.", "No lower state came from starting with parallel spins."]}, "run_times": {"relaxation_and_ground_state": ["The learned potential PET-MAD, first guess at the structure, which DFT may not use (6 atoms): 13 s on 4 vCPUs (AMD EPYC).", "r²SCAN single point, 5 runs (6 atoms): from 8 s (384 k-points, light settings) to 15 s (972 k-points) on 4 vCPUs (AMD EPYC), summing to 58 s.", "r²SCAN relaxation (6 atoms, 450 k-points, 7 steps): 23 s on 4 vCPUs (AMD EPYC).", "r²SCAN relaxation (6 atoms, 972 k-points, 4 steps): 9 s on 16 vCPUs (AMD EPYC).", "r²SCAN single point with band energies (6 atoms, 450 k-points, bands at 231 k-points): 20 s on 4 vCPUs (AMD EPYC).", "Together these used 10 vCPU-minutes."]}}